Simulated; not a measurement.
{"material": "amorphous SiO₂/largely crystalline HfO₂ with an oxide layer of 75% Dy and 25% Ca", "family": "dipole layers between amorphous silica and largely crystalline hafnia", "design": {"dopant": "Ca", "codopant": "Dy", "share": 75}, "added_cations_1e14_per_cm2": {"Ca": 1.81, "Dy": 5.44}, "method": "Learned potentials made this structure. NEP89 quenched the two films, and PET-MAD relaxed them, and then, with every mass set to 25 u, melted the middle of the stack at 5000 K, held it at 3200 K for 4.5 ps, cooled it to 1400 K in 9 ps and then to 100 K, and relaxed it. r²SCAN in our DFT code at 500 eV (PAW, Γ point, dipole correction) then relaxed it for up to 12 steps, towards 0.12 eV/Å. Atoms tagged 0 stayed where the potentials put them, and those tagged 2 moved as one body. The undoped stacks' and crystalline oxides' values were calculated beforehand in our DFT code, with the same PAW files. A threshold shift is the vacuum step of a blank, which is the same stack with a layer of HfO₂, less this stack's. The learned potential is poor for open 4f shells, so it melted Y in place of Dy, and only the DFT relaxation tells the two apart. There Dy is trivalent, with its 4f electrons held in the core, so their levels are left out of the gap.", "check_against_measurements": "This method missed its check: for six elements, differences between mean shifts were 0.32 V off, where 0.25 was allowed and predicting no change gives 0.44. That supports a large change's direction, and not its size. The other quantities are unchecked. No measured shift was compared for Ca. Measured with Dy alone, in other stacks: about −0.25 V from a 1 nm cap, of which an unknown share reached the interface (Van Elshocht et al., Journal of Vacuum Science and Technology B 27, 209, 2009).", "limits": "There is no silicon channel, gate metal or fixed charge, and the layer was put at the interface by hand. The potentials have no explicit long-range electrostatics. PET-MAD's energies favour large dipoles more than r²SCAN's do, so it probably exaggerates differences between layers. The slab's free faces can set its gap. The melt's height is fixed by an assumed volume for each oxide, which the added thickness mostly repeats.", "note": "This is one small glass. Its step scatters from glass to glass by 0.6 to 1.2 V, depending on the layer, so only the mean of many is a prediction. A state's shares are as our DFT code divides it among the atoms, and another division would give other shares.", "caution": "Some of these results are doubtful; see the notes after them.", "zero_of_the_shifts": "The blank only adds HfO₂ to HfO₂, which should shift nothing, yet its vacuum step lies 0.26 ± 0.05 V from that of the stack with no layer, for an unknown cause. So the zero of these shifts is unsure by about that much, and those from the blank were mostly more negative than the measured ones.", "threshold_shift_of_all_cells_V": {"mean": -0.595, "standard_error": 0.078, "cells": 128, "mean_from_the_stack_with_no_layer": -0.33}, "r2SCAN": {"vacuum_step_hafnia_less_silica_eV": -0.764, "slab_gap_eV": 4.293, "highest_filled_state_shares": {"O": 0.93, "Si": 0.01, "Hf": 0.01, "Dy": 0.06, "Ca": 0.0}, "lowest_empty_state_shares": {"O": 0.59, "Si": 0.09, "Hf": 0.08, "Dy": 0.14, "Ca": 0.11}, "threshold_shift_V": -0.938, "largest_force_left_eV_per_angstrom": 0.083, "dopants": {"Ca": {"effective_coordination_number": 4.6, "oxygen_bond_angstrom": 2.383, "share_of_its_oxygens_on_Si": 0.78, "share_of_its_oxygens_on_Hf": 0.22}, "Dy": {"effective_coordination_number": 5.04, "oxygen_bond_angstrom": 2.254, "share_of_its_oxygens_on_Si": 0.48, "share_of_its_oxygens_on_Hf": 0.48}}, "Si_O_Si_bridges": 41, "oxygens_on_one_Si": 14, "O_O_bonds": 0}, "structure_from_the_learned_potentials": {"cell_angstrom": [10.5, 10.5, 28.0], "elements": "O O O O O Si Si Si Si O Si Si O O O O O O O O Si Si O O Si Si O O O O Si O O Si Si O O Si O O Si Si Si Si O Si O O O O O O Si Si O O O Si O O O O O Si O O O O O Si O O Hf O Hf Hf Hf Hf O O O O O O O O O O O Hf O O O O O O O O O O O O O O Hf Hf Hf O O O O O Hf Hf Hf O O O O O Hf Hf Hf Hf Hf Hf O Hf O Hf Hf O O O O O Hf Hf O O Hf O O O Dy O O Dy O Dy O O Ca Dy Ca O O Dy O Dy O O O", "tags": "0110100111100100111001010110001111000011111110111000011100000000001110012211112111212112212221211212122112122121212112121221222211221111212221121111111111111111111", "positions_angstrom": [[1.5, 6.109, 8.414], [10.329, 1.655, 11.311], [9.269, 9.649, 11.971], [9.453, 1.032, 5.087], [2.206, 8.08, 12.192], [4.208, 8.184, 6.092], [9.647, 2.476, 5.882], [9.331, 1.56, 15.312], [2.129, 8.96, 10.847], [3.595, 9.403, 10.266], [7.232, 4.246, 9.383], [3.072, 6.487, 8.281], [7.533, 4.379, 7.784], [9.068, 5.99, 12.44], [8.498, 3.562, 5.469], [2.8, 2.696, 7.406], [2.043, 1.524, 9.589], [0.708, 4.747, 11.27], [8.662, 8.127, 14.451], [9.347, 2.106, 7.445], [7.524, 4.675, 6.197], [9.701, 5.424, 11.048], [7.769, 8.031, 7.526], [3.573, 4.574, 11.014], [6.704, 9.218, 7.556], [0.356, 7.2, 8.793], [6.991, 9.173, 16.595], [3.265, 4.152, 5.322], [8.193, 6.123, 5.813], [9.105, 8.671, 5.286], [1.409, 1.433, 11.073], [6.212, 8.822, 13.953], [9.069, 0.342, 9.572], [6.422, 1.941, 11.09], [9.963, 10.041, 5.599], [0.976, 9.902, 5.079], [5.645, 8.907, 6.371], [2.952, 1.328, 8.271], [5.782, 2.793, 12.295], [6.836, 6.776, 15.58], [7.179, 8.343, 15.181], [4.69, 5.768, 10.66], [9.131, 0.552, 11.184], [2.175, 4.234, 11.844], [9.854, 6.646, 9.944], [2.338, 2.895, 5.85], [7.793, 1.312, 11.708], [3.791, 6.729, 9.712], [5.993, 5.21, 9.819], [3.351, 7.867, 7.445], [0.69, 3.065, 5.718], [9.98, 10.101, 7.221], [4.397, 5.188, 5.96], [4.868, 10.191, 9.68], [5.931, 9.159, 9.016], [2.028, 9.374, 14.749], [5.934, 4.643, 5.757], [2.359, 10.478, 5.694], [3.961, 5.355, 7.528], [3.424, 9.337, 5.272], [2.252, 0.192, 7.326], [2.692, 1.472, 5.1], [4.458, 0.77, 8.535], [8.807, 7.499, 6.419], [10.143, 7.243, 7.282], [4.354, 6.725, 5.345], [1.172, 8.431, 9.587], [8.579, 4.475, 10.29], [6.724, 2.724, 9.707], [9.003, 0.622, 8.002], [7.481, 0.161, 7.573], [5.279, 6.451, 12.0], [3.895, 4.949, 22.492], [5.045, 3.198, 22.917], [8.07, 8.435, 18.799], [5.337, 3.15, 17.25], [0.135, 6.793, 17.658], [0.167, 10.086, 17.787], [10.295, 3.208, 22.921], [9.22, 3.275, 18.545], [4.454, 8.486, 17.168], [1.473, 3.092, 19.161], [2.603, 3.206, 22.868], [1.224, 4.984, 17.448], [5.366, 4.95, 21.103], [1.771, 3.131, 15.689], [9.274, 6.756, 19.188], [5.365, 8.451, 21.1], [10.292, 10.207, 22.916], [5.432, 10.24, 17.586], [7.85, 10.205, 22.866], [7.892, 8.455, 20.909], [5.366, 1.453, 21.098], [6.409, 4.868, 17.334], [2.6, 10.203, 22.863], [6.68, 10.089, 19.191], [9.57, 3.188, 15.462], [2.644, 1.458, 20.908], [1.474, 10.209, 19.33], [2.643, 8.457, 20.904], [4.22, 0.256, 14.196], [5.042, 10.202, 22.913], [5.04, 6.7, 22.916], [3.856, 4.801, 16.947], [5.11, 6.48, 16.886], [1.231, 10.208, 21.39], [2.854, 1.402, 18.811], [7.894, 4.954, 20.911], [10.291, 6.704, 22.917], [0.402, 6.554, 15.403], [7.848, 6.708, 22.866], [6.744, 6.859, 19.037], [6.484, 3.202, 21.391], [8.078, 1.598, 18.747], [1.234, 3.208, 21.392], [4.005, 3.13, 18.86], [1.494, 8.46, 17.445], [7.895, 1.457, 20.91], [6.62, 1.501, 17.312], [7.852, 3.205, 22.868], [2.799, 4.872, 18.795], [3.893, 8.451, 22.489], [9.143, 8.454, 22.494], [7.95, 5.049, 18.705], [6.48, 6.701, 21.392], [9.146, 4.954, 22.495], [2.599, 6.706, 22.859], [3.898, 1.451, 22.492], [3.997, 10.175, 19.062], [0.385, 3.077, 17.209], [6.482, 10.203, 21.391], [0.115, 8.457, 21.104], [3.991, 6.567, 18.723], [6.772, 3.205, 19.262], [1.425, 1.202, 17.31], [9.077, 5.504, 17.05], [9.147, 1.457, 22.495], [2.976, 8.356, 18.792], [0.116, 1.46, 21.105], [2.644, 4.952, 20.906], [1.229, 6.706, 21.388], [9.471, 8.485, 17.28], [4.063, 1.235, 17.021], [0.114, 4.956, 21.102], [8.985, 5.774, 14.933], [5.322, 3.147, 15.204], [4.072, 6.609, 15.097], [3.823, 8.56, 13.87], [7.982, 1.073, 14.67], [2.454, 1.036, 15.222], [5.533, 0.574, 10.866], [2.133, 2.585, 11.946], [7.589, 7.913, 12.246], [5.998, 1.423, 14.071], [4.886, 4.681, 13.48], [9.428, 1.183, 16.976], [1.526, 6.687, 19.285], [0.186, 9.119, 13.757], [0.092, 0.689, 14.697], [2.218, 5.257, 15.369], [9.208, 10.295, 19.12], [2.541, 4.778, 13.301], [1.584, 10.382, 11.537]]}, "structure_after_r2SCAN": {"cell_angstrom": [10.5, 10.5, 28.0], "elements": "O O O O O Si Si Si Si O Si Si O O O O O O O O Si Si O O Si Si O O O O Si O O Si Si O O Si O O Si Si Si Si O Si O O O O O O Si Si O O O Si O O O O O Si O O O O O Si O O Hf O Hf Hf Hf Hf O O O O O O O O O O O Hf O O O O O O O O O O O O O O Hf Hf Hf O O O O O Hf Hf Hf O O O O O Hf Hf Hf Hf Hf Hf O Hf O Hf Hf O O O O O Hf Hf O O Hf O O O Dy O O Dy O Dy O O Ca Dy Ca O O Dy O Dy O O O", "tags": "0110100111100100111001010110001111000011111110111000011100000000001110012211112111212112212221211212122112122121212112121221222211221111212221121111111111111111111", "positions_angstrom": [[1.5, 6.109, 8.414], [10.344, 1.533, 11.368], [9.296, 9.459, 11.842], [9.453, 1.032, 5.087], [2.078, 7.898, 12.014], [4.208, 8.184, 6.092], [9.647, 2.476, 5.882], [9.092, 0.951, 14.983], [2.104, 8.906, 10.765], [3.598, 9.334, 10.233], [7.242, 4.17, 9.355], [3.072, 6.487, 8.281], [7.533, 4.379, 7.784], [9.137, 5.845, 12.288], [8.498, 3.562, 5.469], [2.8, 2.696, 7.406], [1.995, 1.486, 9.553], [0.756, 4.602, 11.073], [8.535, 7.785, 14.186], [9.347, 2.106, 7.445], [7.524, 4.675, 6.197], [9.768, 5.294, 10.9], [7.769, 8.031, 7.526], [3.556, 4.395, 10.672], [6.704, 9.218, 7.556], [0.357, 7.198, 8.762], [6.782, 8.61, 16.391], [3.265, 4.152, 5.322], [8.193, 6.123, 5.813], [9.105, 8.671, 5.286], [1.413, 1.345, 11.054], [6.102, 8.493, 13.738], [9.134, 0.298, 9.544], [6.473, 1.882, 11.017], [9.963, 10.041, 5.599], [0.976, 9.902, 5.079], [5.645, 8.907, 6.371], [2.952, 1.328, 8.271], [5.874, 2.767, 12.206], [6.783, 6.306, 15.177], [7.056, 7.922, 14.913], [4.66, 5.64, 10.58], [9.168, 0.413, 11.165], [2.246, 4.115, 11.631], [9.863, 6.59, 9.888], [2.338, 2.895, 5.85], [7.813, 1.186, 11.607], [3.815, 6.711, 9.693], [6.039, 5.159, 9.812], [3.351, 7.867, 7.445], [0.69, 3.065, 5.718], [9.98, 10.101, 7.221], [4.397, 5.188, 5.96], [4.852, 10.167, 9.67], [5.936, 9.15, 9.013], [2.016, 8.993, 14.564], [5.934, 4.643, 5.757], [2.359, 10.478, 5.694], [3.961, 5.355, 7.528], [3.424, 9.337, 5.272], [2.252, 0.192, 7.326], [2.692, 1.472, 5.1], [4.458, 0.77, 8.535], [8.807, 7.499, 6.419], [10.143, 7.243, 7.282], [4.354, 6.725, 5.345], [1.14, 8.463, 9.49], [8.631, 4.35, 10.191], [6.745, 2.638, 9.615], [9.003, 0.622, 8.002], [7.481, 0.161, 7.573], [5.14, 6.313, 11.956], [3.625, 4.545, 22.06], [4.775, 2.794, 22.484], [7.826, 8.05, 18.333], [5.155, 2.767, 16.97], [-0.033, 6.408, 17.272], [-0.064, 9.71, 17.316], [10.025, 2.804, 22.488], [8.978, 2.788, 18.181], [4.226, 8.113, 16.866], [1.229, 2.773, 18.75], [2.333, 2.802, 22.435], [1.133, 4.668, 17.025], [5.096, 4.546, 20.671], [1.539, 2.881, 15.229], [8.986, 6.3, 18.678], [5.095, 8.047, 20.668], [10.022, 9.803, 22.483], [5.135, 9.873, 17.222], [7.58, 9.801, 22.434], [7.622, 8.051, 20.477], [5.096, 1.049, 20.666], [6.329, 4.445, 16.925], [2.331, 9.799, 22.431], [6.444, 9.735, 18.782], [9.355, 2.571, 15.026], [2.375, 1.054, 20.476], [1.23, 9.828, 18.874], [2.373, 8.053, 20.471], [4.092, -0.059, 13.897], [4.772, 9.798, 22.481], [4.77, 6.296, 22.483], [3.77, 4.451, 16.664], [5.027, 6.123, 16.755], [0.961, 9.804, 20.958], [2.535, 1.059, 18.385], [7.624, 4.55, 20.479], [10.021, 6.3, 22.484], [0.297, 6.312, 14.968], [7.579, 6.304, 22.434], [6.457, 6.473, 18.515], [6.214, 2.798, 20.959], [7.82, 1.1, 18.326], [0.964, 2.804, 20.96], [3.766, 2.73, 18.52], [1.28, 8.068, 17.033], [7.625, 1.053, 20.478], [6.36, 1.059, 16.865], [7.582, 2.801, 22.436], [2.606, 4.466, 18.427], [3.623, 8.047, 22.057], [8.874, 8.05, 22.062], [7.833, 4.546, 18.273], [6.21, 6.297, 20.959], [8.877, 4.55, 22.063], [2.329, 6.302, 22.427], [3.628, 1.047, 22.059], [3.746, 9.844, 18.689], [0.094, 2.884, 16.696], [6.212, 9.799, 20.958], [-0.155, 8.053, 20.672], [3.749, 6.21, 18.428], [6.512, 2.764, 18.813], [1.101, 0.929, 16.893], [9.154, 4.816, 16.613], [8.877, 1.053, 22.063], [2.735, 8.014, 18.398], [-0.153, 1.056, 20.672], [2.374, 4.548, 20.474], [0.959, 6.302, 20.956], [9.27, 8.049, 16.853], [3.77, 0.883, 16.646], [-0.155, 4.552, 20.67], [8.854, 5.486, 14.528], [5.141, 2.807, 14.944], [4.049, 6.316, 14.907], [3.802, 8.213, 13.631], [7.77, 0.445, 14.3], [2.259, 0.707, 14.858], [5.51, 0.541, 10.868], [2.177, 2.486, 11.899], [7.608, 7.859, 12.039], [5.831, 1.135, 13.816], [5.057, 4.623, 13.523], [9.049, 0.658, 16.629], [1.265, 6.314, 18.882], [0.223, 8.488, 13.62], [-0.093, 0.041, 14.565], [2.182, 4.999, 15.062], [8.992, 9.82, 18.713], [2.674, 4.766, 13.012], [1.644, 10.309, 11.506]]}, "notes_on_the_results": {"known_limit": "Where our DFT code holds a lanthanide's 4f shell in the core, it uses pslibrary's PAW files with an added f projector. That projector was set by agreement with VASP, so a repeat in VASP isn't wholly independent. "}, "run_times": ["melt and quench of 2 cells with the learned potential PET-MAD, 64 runs (163 atoms): 2,611 to 8,496 s each on 4 vCPUs (AMD EPYC, Intel Xeon).", "r²SCAN relaxation in our DFT code, 128 runs (163 atoms): 133 to 1,072 s each on 16 vCPUs (AMD EPYC, Intel Xeon).", "HSE06 single point in our DFT code, 4 runs (163 atoms): 507 to 1,267 s each on 16 vCPUs (AMD EPYC, Intel Xeon)."]}